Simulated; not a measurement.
{"formula": "RbLaSe2", "space_group": "R-3m", "property": "large polarons", "method": {"name": "r²SCAN+rVV10, by Fröhlich's model and Feynman's solution of it, from the band masses, the Born charges and the vibrations at Γ, with the response to a field in r²SCAN", "program": "dft", "known_error": "In our tests on six simple semiconductors and halides, the electrons' coupling lay within 20% of the value that follows from measurements in five (listed by Devreese, arXiv:cond-mat/0004497) and was half of it in CuCl (whose measured phonon we took from memory), and holes, edges of d or f bands and compounds of Pb, Bi or Po weren't tested."}, "notes": ["Spin–orbit coupling is left out. Where an edge is made of the levels of Se, other than s levels, it can change that carrier's mass severalfold, and the other values change with the mass.", "Masses are in electron masses, at the polar phonons' energy from each band edge, and α is the Fröhlich coupling. The model leaves out short-range forces, which can trap a carrier whatever its α.", "Here k is in the reciprocal vectors of the cell that is given.", "The remaining notes are on the crystal's structure and ground state.", "The gap in r²SCAN+rVV10 is typically 20 to 30% too narrow, by our tests."], "structure": {"cell": {"a": 4.44, "c": 23.639}, "sites": [["Rb", "3a", 0, 0, 0], ["La", "3b", 0, 0, 0.5], ["Se", "6c", 0, 0, 0.235]], "relaxed_in": "r²SCAN+rVV10", "starting_structure": "a measured one from the Crystallography Open Database"}, "values": {"electron_frohlich_coupling": 2.37, "electron_polaron_binding_meV": 57, "electron_polaron_mass_m_e": 1.1, "hole_frohlich_coupling": 2.86, "hole_polaron_binding_meV": 69, "hole_polaron_mass_m_e": 1.8, "mean_longitudinal_polar_phonon_meV": 23}, "ground_state": {"method": "r²SCAN+rVV10", "program": "dft", "energy_above_hull_meV_per_atom": 0, "magnetic_order": "none"}, "notes_on_the_results": {"notes": ["ε∞ is 4.77 and ε₀ is 11.3, and 1/ε∞ − 1/ε₀, as a mean over directions, is 0.120. The longitudinal polar modes that screen most lie between 20 and 25 meV.", "Electrons, at the zone-boundary point k = (0, 0.5, 1): the conductivity mass is 0.62, and α uses ⟨√m⟩² = 0.67. Summed over the polar modes, α is 2.37, and with a mean phonon of 23 meV the length √(ħ/2mω) is 15.5 Å. The polaron is bound by 57.4 meV, and its mass is 1.1. With the band's anisotropy, the coupling is taken to add to the polaron's mass as α = 2.63 would in a round band. By direction and band, the masses run from about 0.44 to 1.8 or more, so one mass stands for them only roughly.", "Holes, at Γ: the conductivity mass is 0.93, and α uses ⟨√m⟩² = 0.97, over 2 bands. Summed over the polar modes, α is 2.86, and with a mean phonon of 23 meV the length √(ħ/2mω) is 13.0 Å. The polaron is bound by 69.1 meV, and its mass is 1.8. With the band's anisotropy, the coupling is taken to add to the polaron's mass as α = 3.19 would in a round band. The bands' mixing, which is left out, would make the polaron heavier. By direction and band, the masses run from about 0.30 to 2.9 or more, so one mass stands for them only roughly."]}, "run_times": {"this_property": ["r²SCAN+rVV10 finite-difference Γ-point phonons with their ground state (4 atoms, 108 k-points): 14 s on 16 vCPUs (AMD EPYC).", "r²SCAN DFPT permittivity and Born charges with their ground state (4 atoms, 108 k-points, further k-points of its own for the field's response): 20 s on 4 vCPUs (AMD EPYC).", "r²SCAN+rVV10 single point with band energies, 2 runs (4 atoms, 75 k-points): 7 s (bands at 98 k-points) and 7 s (bands at 56 k-points) on 4 vCPUs (AMD EPYC).", "Together these used 6.0 vCPU-minutes."]}}